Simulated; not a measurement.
{"series": "A molecule breaks one of a surface atom's bonds (the etchant: HF; the surface: α-cristobalite SiO₂(101) with 4.9 single silanols per nm²; the site: 1; the bond: to *O (a back bond); the atom's end groups: F; the atom's bonds to the solid: 3)", "what_changes": "the proton's relay", "about": "These values are gathered from the members' own records, and the series may have further members that aren't given here. A pair of members is compared in the methods that have both. The methods disagree on it if two put it in opposite orders, each by more than any stated margin, and it's otherwise too close to tell if one is within that margin. Signs are counted likewise. A percentage is null where the mean size is within the margin. Agreement between methods doesn't show that they're right.", "quantities": [{"quantity": "the barrier from the lowest earlier minimum on the surface to the saddle, in eV", "methods_and_checks": ["Plane-wave PAW DFT on slabs in the DFT code, with no zero-point terms. A learned potential proposed the structures, r²SCAN+rVV10 converged them, and any other method is a single point on those. Where 17 saddles from the same search were set against experiments, mostly for small molecules on silicon and metals, r²SCAN+rVV10's energy from the gas was off by 0.38 eV on average (70% of their mean size), and too low in 16. Against seven measured activation energies of eliminations from silanes, halodisilanes and germanes in the gas, r²SCAN+rVV10 with zero-point terms was off by 0.18 eV on average (8%), and missed our mark on the changes between like reactions (0.28 eV off, or about 100% of their mean size). On those molecules ωB97M-V (7%) and CCSD(T) (5%) met our marks. The highest step of one atom's removal didn't predict the measured activation energies of eight whole etches of Si and SiO₂, and missed our mark. Three of those, all by halogens or their atoms, had a stage for which no path to a stable product was found, and the other five were off by 0.8 eV on average (about 80%). RPBE has no dispersion term, so can put a state that dispersion binds, as it does a large adsorbed molecule, far too high. The methods' agreement is therefore also counted without it. A value “on a cluster” is a hybrid's on the slab, corrected to the named method on a cluster that is cut from it, and so isn't independent of that hybrid's."], "members": [{"member": "HF", "r²SCAN+rVV10": 1.44, "CCSD(T) on a cluster": 1.67, "HSE06-D3(BJ)": 1.59, "rev-vdW-DF2": 1.46, "RPBE": 1.57, "ωB97M-V": 1.52}, {"member": "H₂O", "note": "Its own record lists a doubt.", "r²SCAN+rVV10": 1.26, "CCSD(T) on a cluster": 1.48, "HSE06-D3(BJ)": 1.47, "rev-vdW-DF2": 1.36, "RPBE": 1.84, "ωB97M-V": 1.37}, {"member": "NH₃", "note": "In its adsorbed complex a proton is shared or has passed to a base.", "r²SCAN+rVV10": 1.12, "CCSD(T) on a cluster": 1.1, "HSE06-D3(BJ)": 1.24, "rev-vdW-DF2": 1.26, "RPBE": 1.43, "ωB97M-V": 1.07}, {"member": "a group of the surface", "r²SCAN+rVV10": 1.82, "CCSD(T) on a cluster": 2.03, "HSE06-D3(BJ)": 1.96, "rev-vdW-DF2": 1.82, "RPBE": 2.09, "ωB97M-V": 1.9}, {"member": "none", "r²SCAN+rVV10": 1.52, "CCSD(T) on a cluster": 1.71, "HSE06-D3(BJ)": 1.61, "rev-vdW-DF2": 1.5, "RPBE": 1.59, "ωB97M-V": 1.6}], "agreement": {"margin": 0.03, "all methods but CCSD(T) on a cluster and RPBE": {"on_each_member's_sign": {"agree": 5, "disagree": 0}, "on_each_pair's_order": {"agree": 9, "disagree": 0, "too_close_to_tell": 1}}, "all methods": {"on_each_member's_sign": {"agree": 5, "disagree": 0}, "on_each_pair's_order": {"agree": 7, "disagree": 2, "too_close_to_tell": 1}}, "HSE06-D3(BJ) against r²SCAN+rVV10": {"on_each_member's_sign": {"agree": 5, "disagree": 0}, "on_each_pair's_order": {"agree": 9, "disagree": 0, "too_close_to_tell": 1}, "mean_difference": 0.142, "mean_absolute_difference_as_percent_of_the_mean_size": 9.9, "mean_absolute_difference_in_changes_between_members_as_percent_of_their_mean_size": 16.3}, "rev-vdW-DF2 against r²SCAN+rVV10": {"on_each_member's_sign": {"agree": 5, "disagree": 0}, "on_each_pair's_order": {"agree": 10, "disagree": 0}, "mean_difference": 0.048, "mean_absolute_difference_as_percent_of_the_mean_size": 3.9, "mean_absolute_difference_in_changes_between_members_as_percent_of_their_mean_size": 25.3}, "ωB97M-V against r²SCAN+rVV10": {"on_each_member's_sign": {"agree": 5, "disagree": 0}, "on_each_pair's_order": {"agree": 10, "disagree": 0}, "mean_difference": 0.06, "mean_absolute_difference_as_percent_of_the_mean_size": 5.6, "mean_absolute_difference_in_changes_between_members_as_percent_of_their_mean_size": 19.3}, "CCSD(T) on a cluster against r²SCAN+rVV10": {"on_each_member's_sign": {"agree": 5, "disagree": 0}, "on_each_pair's_order": {"agree": 10, "disagree": 0}, "mean_difference": 0.166, "mean_absolute_difference_as_percent_of_the_mean_size": 12.2, "mean_absolute_difference_in_changes_between_members_as_percent_of_their_mean_size": 31.9}, "RPBE against r²SCAN+rVV10": {"on_each_member's_sign": {"agree": 5, "disagree": 0}, "on_each_pair's_order": {"agree": 7, "disagree": 2, "too_close_to_tell": 1}, "mean_difference": 0.272, "mean_absolute_difference_as_percent_of_the_mean_size": 19.0, "mean_absolute_difference_in_changes_between_members_as_percent_of_their_mean_size": 72.3}}}, {"quantity": "the largest rise on the whole way from the reactants to the products, any desorption included, in eV", "methods_and_checks": ["Plane-wave PAW DFT on slabs in the DFT code, with no zero-point terms. A learned potential proposed the structures, r²SCAN+rVV10 converged them, and any other method is a single point on those. Where 17 saddles from the same search were set against experiments, mostly for small molecules on silicon and metals, r²SCAN+rVV10's energy from the gas was off by 0.38 eV on average (70% of their mean size), and too low in 16. Against seven measured activation energies of eliminations from silanes, halodisilanes and germanes in the gas, r²SCAN+rVV10 with zero-point terms was off by 0.18 eV on average (8%), and missed our mark on the changes between like reactions (0.28 eV off, or about 100% of their mean size). On those molecules ωB97M-V (7%) and CCSD(T) (5%) met our marks. The highest step of one atom's removal didn't predict the measured activation energies of eight whole etches of Si and SiO₂, and missed our mark. Three of those, all by halogens or their atoms, had a stage for which no path to a stable product was found, and the other five were off by 0.8 eV on average (about 80%). RPBE has no dispersion term, so can put a state that dispersion binds, as it does a large adsorbed molecule, far too high. The methods' agreement is therefore also counted without it. A value “on a cluster” is a hybrid's on the slab, corrected to the named method on a cluster that is cut from it, and so isn't independent of that hybrid's."], "members": [{"member": "HF", "r²SCAN+rVV10": 1.44, "CCSD(T) on a cluster": 1.67, "HSE06-D3(BJ)": 1.59, "rev-vdW-DF2": 1.46, "RPBE": 1.57, "ωB97M-V": 1.52}, {"member": "H₂O", "note": "Its own record lists a doubt. It includes the relay's own desorption. In r²SCAN+rVV10 its surface after the step lies 0.55 eV above the lowest product found, so a better way to the gas may need up to that much less.", "r²SCAN+rVV10": 1.41, "CCSD(T) on a cluster": 1.48, "HSE06-D3(BJ)": 1.48, "rev-vdW-DF2": 1.46, "RPBE": 1.84, "ωB97M-V": 1.37}, {"member": "NH₃", "note": "In its adsorbed complex a proton is shared or has passed to a base. It includes the relay's own desorption. In r²SCAN+rVV10 its surface after the step lies 0.52 eV above the lowest product found, so a better way to the gas may need up to that much less.", "r²SCAN+rVV10": 1.73, "CCSD(T) on a cluster": 1.53, "HSE06-D3(BJ)": 1.78, "rev-vdW-DF2": 1.82, "RPBE": 1.43, "ωB97M-V": 1.56}, {"member": "a group of the surface", "r²SCAN+rVV10": 1.82, "CCSD(T) on a cluster": 2.03, "HSE06-D3(BJ)": 1.96, "rev-vdW-DF2": 1.82, "RPBE": 2.09, "ωB97M-V": 1.9}, {"member": "none", "r²SCAN+rVV10": 1.52, "CCSD(T) on a cluster": 1.71, "HSE06-D3(BJ)": 1.61, "rev-vdW-DF2": 1.5, "RPBE": 1.59, "ωB97M-V": 1.6}], "agreement": {"margin": 0.03, "all methods but CCSD(T) on a cluster and RPBE": {"on_each_member's_sign": {"agree": 5, "disagree": 0}, "on_each_pair's_order": {"agree": 6, "disagree": 1, "too_close_to_tell": 3}}, "all methods": {"on_each_member's_sign": {"agree": 5, "disagree": 0}, "on_each_pair's_order": {"agree": 3, "disagree": 5, "too_close_to_tell": 2}}, "HSE06-D3(BJ) against r²SCAN+rVV10": {"on_each_member's_sign": {"agree": 5, "disagree": 0}, "on_each_pair's_order": {"agree": 8, "disagree": 0, "too_close_to_tell": 2}, "mean_difference": 0.1, "mean_absolute_difference_as_percent_of_the_mean_size": 6.3, "mean_absolute_difference_in_changes_between_members_as_percent_of_their_mean_size": 24.3}, "rev-vdW-DF2 against r²SCAN+rVV10": {"on_each_member's_sign": {"agree": 5, "disagree": 0}, "on_each_pair's_order": {"agree": 8, "disagree": 0, "too_close_to_tell": 2}, "mean_difference": 0.028, "mean_absolute_difference_as_percent_of_the_mean_size": 2.3, "mean_absolute_difference_in_changes_between_members_as_percent_of_their_mean_size": 24.3}, "ωB97M-V against r²SCAN+rVV10": {"on_each_member's_sign": {"agree": 5, "disagree": 0}, "on_each_pair's_order": {"agree": 8, "disagree": 1, "too_close_to_tell": 1}, "mean_difference": 0.006, "mean_absolute_difference_as_percent_of_the_mean_size": 5.7, "mean_absolute_difference_in_changes_between_members_as_percent_of_their_mean_size": 55.9}, "CCSD(T) on a cluster against r²SCAN+rVV10": {"on_each_member's_sign": {"agree": 5, "disagree": 0}, "on_each_pair's_order": {"agree": 7, "disagree": 2, "too_close_to_tell": 1}, "mean_difference": 0.1, "mean_absolute_difference_as_percent_of_the_mean_size": 11.4, "mean_absolute_difference_in_changes_between_members_as_percent_of_their_mean_size": 90.1}, "RPBE against r²SCAN+rVV10": {"on_each_member's_sign": {"agree": 5, "disagree": 0}, "on_each_pair's_order": {"agree": 4, "disagree": 4, "too_close_to_tell": 2}, "mean_difference": 0.12, "mean_absolute_difference_as_percent_of_the_mean_size": 15.2, "mean_absolute_difference_in_changes_between_members_as_percent_of_their_mean_size": 149.5}}}, {"quantity": "the saddle's energy from the gas, in eV", "methods_and_checks": ["Plane-wave PAW DFT on slabs in the DFT code, with no zero-point terms. A learned potential proposed the structures, r²SCAN+rVV10 converged them, and any other method is a single point on those. Where 17 saddles from the same search were set against experiments, mostly for small molecules on silicon and metals, r²SCAN+rVV10's energy from the gas was off by 0.38 eV on average (70% of their mean size), and too low in 16. Against seven measured activation energies of eliminations from silanes, halodisilanes and germanes in the gas, r²SCAN+rVV10 with zero-point terms was off by 0.18 eV on average (8%), and missed our mark on the changes between like reactions (0.28 eV off, or about 100% of their mean size). On those molecules ωB97M-V (7%) and CCSD(T) (5%) met our marks. The highest step of one atom's removal didn't predict the measured activation energies of eight whole etches of Si and SiO₂, and missed our mark. Three of those, all by halogens or their atoms, had a stage for which no path to a stable product was found, and the other five were off by 0.8 eV on average (about 80%). RPBE has no dispersion term, so can put a state that dispersion binds, as it does a large adsorbed molecule, far too high. The methods' agreement is therefore also counted without it. A value “on a cluster” is a hybrid's on the slab, corrected to the named method on a cluster that is cut from it, and so isn't independent of that hybrid's."], "members": [{"member": "HF", "r²SCAN+rVV10": 0.12, "CCSD(T) on a cluster": 0.55, "HSE06-D3(BJ)": 0.37, "rev-vdW-DF2": 0.25, "RPBE": 0.86, "ωB97M-V": 0.38}, {"member": "H₂O", "note": "Its own record lists a doubt.", "r²SCAN+rVV10": -0.07, "CCSD(T) on a cluster": 0.32, "HSE06-D3(BJ)": 0.21, "rev-vdW-DF2": 0.11, "RPBE": 1.08, "ωB97M-V": 0.18}, {"member": "NH₃", "note": "In its adsorbed complex a proton is shared or has passed to a base.", "r²SCAN+rVV10": -0.55, "CCSD(T) on a cluster": -0.26, "HSE06-D3(BJ)": -0.35, "rev-vdW-DF2": -0.36, "RPBE": 0.43, "ωB97M-V": -0.37}, {"member": "a group of the surface", "r²SCAN+rVV10": 1.15, "CCSD(T) on a cluster": 1.44, "HSE06-D3(BJ)": 1.34, "rev-vdW-DF2": 1.21, "RPBE": 1.73, "ωB97M-V": 1.28}, {"member": "none", "r²SCAN+rVV10": 0.85, "CCSD(T) on a cluster": 1.11, "HSE06-D3(BJ)": 0.99, "rev-vdW-DF2": 0.88, "RPBE": 1.23, "ωB97M-V": 0.99}], "agreement": {"margin": 0.03, "all methods but CCSD(T) on a cluster and RPBE": {"on_each_member's_sign": {"agree": 4, "disagree": 1}, "on_each_pair's_order": {"agree": 10, "disagree": 0}}, "all methods": {"on_each_member's_sign": {"agree": 3, "disagree": 2}, "on_each_pair's_order": {"agree": 9, "disagree": 1}}, "HSE06-D3(BJ) against r²SCAN+rVV10": {"on_each_member's_sign": {"agree": 4, "disagree": 1}, "on_each_pair's_order": {"agree": 10, "disagree": 0}, "mean_difference": 0.212, "mean_absolute_difference_as_percent_of_the_mean_size": 38.7, "mean_absolute_difference_in_changes_between_members_as_percent_of_their_mean_size": 7.9}, "rev-vdW-DF2 against r²SCAN+rVV10": {"on_each_member's_sign": {"agree": 4, "disagree": 1}, "on_each_pair's_order": {"agree": 10, "disagree": 0}, "mean_difference": 0.118, "mean_absolute_difference_as_percent_of_the_mean_size": 21.5, "mean_absolute_difference_in_changes_between_members_as_percent_of_their_mean_size": 10.2}, "ωB97M-V against r²SCAN+rVV10": {"on_each_member's_sign": {"agree": 4, "disagree": 1}, "on_each_pair's_order": {"agree": 10, "disagree": 0}, "mean_difference": 0.192, "mean_absolute_difference_as_percent_of_the_mean_size": 35.0, "mean_absolute_difference_in_changes_between_members_as_percent_of_their_mean_size": 8.6}, "CCSD(T) on a cluster against r²SCAN+rVV10": {"on_each_member's_sign": {"agree": 4, "disagree": 1}, "on_each_pair's_order": {"agree": 10, "disagree": 0}, "mean_difference": 0.332, "mean_absolute_difference_as_percent_of_the_mean_size": 60.6, "mean_absolute_difference_in_changes_between_members_as_percent_of_their_mean_size": 10.2}, "RPBE against r²SCAN+rVV10": {"on_each_member's_sign": {"agree": 3, "disagree": 2}, "on_each_pair's_order": {"agree": 9, "disagree": 1}, "mean_difference": 0.766, "mean_absolute_difference_as_percent_of_the_mean_size": 139.8, "mean_absolute_difference_in_changes_between_members_as_percent_of_their_mean_size": 44.9}}}, {"quantity": "the adsorption energy, in eV", "methods_and_checks": ["Plane-wave PAW DFT on slabs in the DFT code, with no zero-point terms. A learned potential proposed the structures, r²SCAN+rVV10 converged them, and any other method is a single point on those. Where 17 saddles from the same search were set against experiments, mostly for small molecules on silicon and metals, r²SCAN+rVV10's energy from the gas was off by 0.38 eV on average (70% of their mean size), and too low in 16. Against seven measured activation energies of eliminations from silanes, halodisilanes and germanes in the gas, r²SCAN+rVV10 with zero-point terms was off by 0.18 eV on average (8%), and missed our mark on the changes between like reactions (0.28 eV off, or about 100% of their mean size). On those molecules ωB97M-V (7%) and CCSD(T) (5%) met our marks. The highest step of one atom's removal didn't predict the measured activation energies of eight whole etches of Si and SiO₂, and missed our mark. Three of those, all by halogens or their atoms, had a stage for which no path to a stable product was found, and the other five were off by 0.8 eV on average (about 80%). RPBE has no dispersion term, so can put a state that dispersion binds, as it does a large adsorbed molecule, far too high. The methods' agreement is therefore also counted without it. A value “on a cluster” is a hybrid's on the slab, corrected to the named method on a cluster that is cut from it, and so isn't independent of that hybrid's."], "members": [{"member": "HF", "r²SCAN+rVV10": -1.31, "CCSD(T) on a cluster": -1.12, "HSE06-D3(BJ)": -1.22, "rev-vdW-DF2": -1.22, "RPBE": -0.7, "ωB97M-V": -1.14}, {"member": "H₂O", "note": "Its own record lists a doubt.", "r²SCAN+rVV10": -1.33, "CCSD(T) on a cluster": -1.15, "HSE06-D3(BJ)": -1.26, "rev-vdW-DF2": -1.25, "RPBE": -0.76, "ωB97M-V": -1.19}, {"member": "NH₃", "note": "In its adsorbed complex a proton is shared or has passed to a base.", "r²SCAN+rVV10": -1.67, "CCSD(T) on a cluster": -1.36, "HSE06-D3(BJ)": -1.59, "rev-vdW-DF2": -1.62, "RPBE": -1.01, "ωB97M-V": -1.44}, {"member": "a group of the surface", "r²SCAN+rVV10": -0.67, "CCSD(T) on a cluster": -0.59, "HSE06-D3(BJ)": -0.62, "rev-vdW-DF2": -0.62, "RPBE": -0.36, "ωB97M-V": -0.61}, {"member": "none", "r²SCAN+rVV10": -0.67, "CCSD(T) on a cluster": -0.6, "HSE06-D3(BJ)": -0.62, "rev-vdW-DF2": -0.62, "RPBE": -0.36, "ωB97M-V": -0.61}], "agreement": {"margin": 0.03, "all methods but CCSD(T) on a cluster and RPBE": {"on_each_member's_sign": {"agree": 5, "disagree": 0}, "on_each_pair's_order": {"agree": 8, "disagree": 0, "too_close_to_tell": 2}}, "all methods": {"on_each_member's_sign": {"agree": 5, "disagree": 0}, "on_each_pair's_order": {"agree": 8, "disagree": 0, "too_close_to_tell": 2}}, "HSE06-D3(BJ) against r²SCAN+rVV10": {"on_each_member's_sign": {"agree": 5, "disagree": 0}, "on_each_pair's_order": {"agree": 8, "disagree": 0, "too_close_to_tell": 2}, "mean_difference": 0.068, "mean_absolute_difference_as_percent_of_the_mean_size": 6.0, "mean_absolute_difference_in_changes_between_members_as_percent_of_their_mean_size": 4.1}, "rev-vdW-DF2 against r²SCAN+rVV10": {"on_each_member's_sign": {"agree": 5, "disagree": 0}, "on_each_pair's_order": {"agree": 8, "disagree": 0, "too_close_to_tell": 2}, "mean_difference": 0.064, "mean_absolute_difference_as_percent_of_the_mean_size": 5.7, "mean_absolute_difference_in_changes_between_members_as_percent_of_their_mean_size": 4.1}, "ωB97M-V against r²SCAN+rVV10": {"on_each_member's_sign": {"agree": 5, "disagree": 0}, "on_each_pair's_order": {"agree": 8, "disagree": 0, "too_close_to_tell": 2}, "mean_difference": 0.132, "mean_absolute_difference_as_percent_of_the_mean_size": 11.7, "mean_absolute_difference_in_changes_between_members_as_percent_of_their_mean_size": 16.9}, "CCSD(T) on a cluster against r²SCAN+rVV10": {"on_each_member's_sign": {"agree": 5, "disagree": 0}, "on_each_pair's_order": {"agree": 8, "disagree": 0, "too_close_to_tell": 2}, "mean_difference": 0.166, "mean_absolute_difference_as_percent_of_the_mean_size": 14.7, "mean_absolute_difference_in_changes_between_members_as_percent_of_their_mean_size": 22.2}, "RPBE against r²SCAN+rVV10": {"on_each_member's_sign": {"agree": 5, "disagree": 0}, "on_each_pair's_order": {"agree": 8, "disagree": 0, "too_close_to_tell": 2}, "mean_difference": 0.492, "mean_absolute_difference_as_percent_of_the_mean_size": 43.5, "mean_absolute_difference_in_changes_between_members_as_percent_of_their_mean_size": 37.6}}}, {"quantity": "the reaction energy, in eV", "methods_and_checks": ["Plane-wave PAW DFT on slabs in the DFT code, with no zero-point terms. A learned potential proposed the structures, r²SCAN+rVV10 converged them, and any other method is a single point on those. Where 17 saddles from the same search were set against experiments, mostly for small molecules on silicon and metals, r²SCAN+rVV10's energy from the gas was off by 0.38 eV on average (70% of their mean size), and too low in 16. Against seven measured activation energies of eliminations from silanes, halodisilanes and germanes in the gas, r²SCAN+rVV10 with zero-point terms was off by 0.18 eV on average (8%), and missed our mark on the changes between like reactions (0.28 eV off, or about 100% of their mean size). On those molecules ωB97M-V (7%) and CCSD(T) (5%) met our marks. The highest step of one atom's removal didn't predict the measured activation energies of eight whole etches of Si and SiO₂, and missed our mark. Three of those, all by halogens or their atoms, had a stage for which no path to a stable product was found, and the other five were off by 0.8 eV on average (about 80%). RPBE has no dispersion term, so can put a state that dispersion binds, as it does a large adsorbed molecule, far too high. The methods' agreement is therefore also counted without it. A value “on a cluster” is a hybrid's on the slab, corrected to the named method on a cluster that is cut from it, and so isn't independent of that hybrid's. A relay comes back unchanged, so it can't change this energy. Any differences here only show which forms of the surface and the product each case's search found."], "members": [{"member": "HF", "note": "It's to the lowest product found, which is at another bond or site than the path. The path's own is +0.05 eV in r²SCAN+rVV10.", "r²SCAN+rVV10": -0.47, "CCSD(T) on a cluster": -0.36, "HSE06-D3(BJ)": -0.32, "rev-vdW-DF2": -0.36, "RPBE": -0.07, "ωB97M-V": -0.42}, {"member": "H₂O", "note": "Its own record lists a doubt. It's to the lowest product found, which is at another bond or site than the path. The path's own is +0.08 eV in r²SCAN+rVV10.", "r²SCAN+rVV10": -0.47, "CCSD(T) on a cluster": -0.36, "HSE06-D3(BJ)": -0.32, "rev-vdW-DF2": -0.36, "RPBE": -0.06, "ωB97M-V": -0.42}, {"member": "NH₃", "note": "In its adsorbed complex a proton is shared or has passed to a base. It's to the lowest product found, which is at another bond or site than the path. The path's own is +0.05 eV in r²SCAN+rVV10.", "r²SCAN+rVV10": -0.47, "CCSD(T) on a cluster": -0.36, "HSE06-D3(BJ)": -0.32, "rev-vdW-DF2": -0.36, "RPBE": -0.07, "ωB97M-V": -0.42}, {"member": "a group of the surface", "note": "It's to the lowest product found, which is at another bond or site than the path. The path's own is +0.21 eV in r²SCAN+rVV10.", "r²SCAN+rVV10": -0.47, "CCSD(T) on a cluster": -0.36, "HSE06-D3(BJ)": -0.32, "rev-vdW-DF2": -0.36, "RPBE": -0.07, "ωB97M-V": -0.41}, {"member": "none", "note": "It's to the lowest product found, which is at another bond or site than the path. The path's own is +0.05 eV in r²SCAN+rVV10.", "r²SCAN+rVV10": -0.47, "CCSD(T) on a cluster": -0.36, "HSE06-D3(BJ)": -0.32, "rev-vdW-DF2": -0.35, "RPBE": -0.06, "ωB97M-V": -0.41}], "agreement": {"margin": 0.03, "all methods but CCSD(T) on a cluster and RPBE": {"on_each_member's_sign": {"agree": 5, "disagree": 0}, "on_each_pair's_order": {"agree": 0, "disagree": 0, "too_close_to_tell": 10}}, "all methods": {"on_each_member's_sign": {"agree": 5, "disagree": 0}, "on_each_pair's_order": {"agree": 0, "disagree": 0, "too_close_to_tell": 10}}, "HSE06-D3(BJ) against r²SCAN+rVV10": {"on_each_member's_sign": {"agree": 5, "disagree": 0}, "on_each_pair's_order": {"agree": 0, "disagree": 0, "too_close_to_tell": 10}, "mean_difference": 0.15, "mean_absolute_difference_as_percent_of_the_mean_size": 31.9, "mean_absolute_difference_in_changes_between_members_as_percent_of_their_mean_size": null}, "rev-vdW-DF2 against r²SCAN+rVV10": {"on_each_member's_sign": {"agree": 5, "disagree": 0}, "on_each_pair's_order": {"agree": 0, "disagree": 0, "too_close_to_tell": 10}, "mean_difference": 0.112, "mean_absolute_difference_as_percent_of_the_mean_size": 23.8, "mean_absolute_difference_in_changes_between_members_as_percent_of_their_mean_size": null}, "ωB97M-V against r²SCAN+rVV10": {"on_each_member's_sign": {"agree": 5, "disagree": 0}, "on_each_pair's_order": {"agree": 0, "disagree": 0, "too_close_to_tell": 10}, "mean_difference": 0.054, "mean_absolute_difference_as_percent_of_the_mean_size": 11.5, "mean_absolute_difference_in_changes_between_members_as_percent_of_their_mean_size": null}, "CCSD(T) on a cluster against r²SCAN+rVV10": {"on_each_member's_sign": {"agree": 5, "disagree": 0}, "on_each_pair's_order": {"agree": 0, "disagree": 0, "too_close_to_tell": 10}, "mean_difference": 0.11, "mean_absolute_difference_as_percent_of_the_mean_size": 23.4, "mean_absolute_difference_in_changes_between_members_as_percent_of_their_mean_size": null}, "RPBE against r²SCAN+rVV10": {"on_each_member's_sign": {"agree": 5, "disagree": 0}, "on_each_pair's_order": {"agree": 0, "disagree": 0, "too_close_to_tell": 10}, "mean_difference": 0.404, "mean_absolute_difference_as_percent_of_the_mean_size": 86.0, "mean_absolute_difference_in_changes_between_members_as_percent_of_their_mean_size": null}}}]}